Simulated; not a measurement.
{"formula": "Cs3GeTe3", "space_group": "C2/c", "property": "Bader charges", "method": {"name": "r²SCAN+rVV10, with Bader's analysis of the density", "program": "our DFT code", "known_error": "In our tests on over 100 crystals, our DFT code's and VASP's mean charges of an element differed by 0.01 e in the median, and by about 0.3 e at most, in perchlorates, where our DFT code's match a calculation with all the electrons."}, "notes": ["A Bader charge is not an oxidation state: in a salt it's usually smaller, and in an alloy it also counts how the atoms share the space.", "Our own script averages the atoms' charges, and gives any maximum of the density on a bond between two like atoms of a non-metal or metalloid to those atoms.", "The values leave out spin–orbit coupling.", "The remaining notes are on the crystal's structure and ground state.", "The gap in r²SCAN+rVV10 is typically 20 to 30% too narrow, by our tests."], "caution": "The crystal's structure or ground state is in some doubt; see the notes after the results.", "values": {"mean_charges_e": {"Cs": 0.76, "Ge": 0.38, "Te": -0.89}, "mean_basin_volumes_Å3": {"Cs": 40.6, "Ge": 20.9, "Te": 53.7}}, "structure": {"cell": {"a": 17.091, "b": 14.255, "c": 10.082, "beta": 97.01}, "sites": [["Cs", "4e", 0, 0.0823, 0.25], ["Cs", "4e", 0, 0.3915, 0.25], ["Cs", "8f", 0.0912, 0.3169, 0.6281], ["Cs", "8f", 0.2094, 0.0318, 0.6754], ["Ge", "8f", 0.1825, 0.2583, 0.0421], ["Te", "8f", 0.0832, 0.1398, 0.9223], ["Te", "8f", 0.1284, 0.4267, 0.9832], ["Te", "8f", 0.1903, 0.2305, 0.2998]], "relaxed_in": "r²SCAN+rVV10", "starting_structure": "a measured one from the Crystallography Open Database"}, "ground_state": {"method": "r²SCAN+rVV10", "program": "our DFT code", "energy_above_hull_meV_per_atom": 0, "magnetic_order": "none"}, "notes_on_the_results": {"notes": ["The remaining notes are on the crystal's structure and ground state.", "Learned potentials relaxed some other structures of this formula and put them higher, and DFT didn't calculate them, so one may still be lower."]}, "run_times": {"this_property": ["Our DFT code, r²SCAN+rVV10 single point with Bader charges (28 atoms, 36 k-points): 56 s on 16 vCPUs (AMD EPYC)."]}}